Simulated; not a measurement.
{"formula": "CrCo3P4", "space_group": "Pm", "property": "altermagnetism and spin splitting", "method": {"name": "r²SCAN", "program": "dft", "known_error": "Its classing of a given order agreed with a second analysis for all 137 antiferromagnets in our tests, so it is as sure as the calculated order and structure."}, "notes": ["The remaining notes are on the crystal's structure and ground state.", "r²SCAN puts the magnetic metals Cr, Fe and Co too low in energy beside many of their compounds, so one that has been made can seem unstable, most of all where that element is among its competing phases."], "caution": "The crystal's structure or ground state is in some doubt; see the notes after the results.", "structure": {"cell": {"a": 5.082, "b": 3.19, "c": 5.669, "beta": 90.32}, "sites": [["Cr", "1a", 0, 0, 0], ["Co", "1a", 0.4966, 0, 0.1077], ["Co", "1b", 0.4976, 0.5, 0.5134], ["Co", "1b", 0.9989, 0.5, 0.6007], ["P", "1a", 0.182, 0, 0.3796], ["P", "1a", 0.6908, 0, 0.7262], ["P", "1b", 0.3072, 0.5, 0.8812], ["P", "1b", 0.7997, 0.5, 0.2341]], "relaxed_in": "r²SCAN", "starting_structure": "a calculated one, made by putting other elements into a structure from the Materials Project or the Crystallography Open Database and relaxing it with the learned potential PET-OMat"}, "values": {"is_altermagnet": false, "largest_spin_moment_within_a_sphere_μB": 0.73}, "ground_state": {"method": "r²SCAN", "program": "dft", "energy_above_hull_meV_per_atom": 21, "magnetic_order": "antiferromagnetic"}, "notes_on_the_results": {"notes": ["In the calculated order, spins are opposed in all of the Cr–Cr pairs at 3.19 Å. The real crystal's pattern can be another.", "It isn't an altermagnet, since a translation takes one spin's atoms to the other's, which makes the two spins' bands the same at every k-point. None of the orders that were searched is one.", "The remaining notes are on the crystal's structure and ground state.", "Only some starts reach its moments, and DFT often gives such a metal moments that the real one lacks, so this one's may not be real."]}}